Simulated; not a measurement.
{"film": "amorphous Nb₂O₅", "guest": "Y", "method": "Plane-wave PAW DFT in our DFT code, at Γ, in fixed periodic cells with one added atom of the guest. Many starts were proposed by a learned potential, and r²SCAN found every structure here, with a cutoff of 330 eV, coarse grids and a held total spin. Energies are single points at those structures, with a free spin and the program's search for lower electronic states, in r²SCAN, r²SCAN+rVV10 and PBEsol at 570 eV, and in HSE06 and DD-PBE0 at 510 eV. (The cutoffs are smooth, and the program's warnings quote their upper ends, 10% higher.) Another method may prefer another site, spin or path than r²SCAN's. DD-PBE0 is PBE0 with 1/ε∞ of exact exchange, here 0.21. A full shell with a wide gap was tested for a magnetic state only in r²SCAN. There is no spin–orbit coupling, and no thermal or zero-point term. A cell's highest filled and lowest empty Kohn–Sham levels are given where they lie at the guest, shifted for its images, which can put them outside the gap.", "cells": "The film is modelled by 6 periodic cells, with no surface, which were chosen from 8 for a low energy and a wide gap. First the learned potential PET-MAD-S 1.6 quenched them from the melt at a median rate of about 60 K/ps, with springs to keep hot anions from pairing. r²SCAN, in an earlier build of our DFT code, then aged each by keeping whichever of over 100 local disturbances lowered it, and r²SCAN+rVV10 relaxed it to zero stress. This record uses 2 of them.", "check_against_measurements": "We found no measured energy of solution or charge level to check these against. Ten ions' bonds in silica, two silicate glasses and As₂Se₃ were a mean of 3.7% from those in X-ray absorption, and mostly too long, which missed our mark of 3%. The measured ions have compensating charges nearby, which these lack, and six are in a glass of another composition.", "known_errors": "Cells scatter by a median 0.14 eV, and in 10 trials another seed's first search moved the stablest energy by a mean of 0.15 eV (each about 6% of a typical one), and at worst by 0.65 eV. In cells four times as large, 9 energies at charge +1 moved by a mean of 0.02 eV (about 1%), 16 at +2 by 0.10 eV (2%), and 10 at higher charges by 0.25 eV (5%), and at worst by 0.53 eV. About a tenth of charged sites have a potential that is centred away from the guest, and can be further off. VASP's r²SCAN, at the same structures, differed from 21 energies of solution by a mean of 0.04 eV (1.5%). A search twice as hard found a site over 0.1 eV lower for 16 of 81 charges, and ended that much higher for 3. Real films have rarer and deeper sites, and other defects, than a few small cells do, and their density may differ.", "film_alone": {"atoms_in_a_cell": {"Nb": 30, "O": 75}, "density_g_per_cm3": 4.68, "r²SCAN_permittivity_at_Γ_as_a_median_of_three_cells": {"static": 28.26, "optical": 4.8}, "gap_at_Γ_eV": {"r²SCAN": 3.12, "r²SCAN+rVV10": 3.12, "PBEsol": 2.72, "HSE06": 4.12, "DD-PBE0": 4.53}}, "definitions": "An energy of solution is that of moving one atom from its own crystal (hcp Y, relaxed in each semilocal method on a dense mesh), or from the vacuum, to the lowest site found in a cell. Any electrons go to or from the middle of that method's gap. A real contact sets another Fermi level, and each eV higher adds the charge × 1 eV, so a negative energy needn't mean that the metal dissolves. A charge is the whole cell's, and needn't be the guest's oxidation state. Its images are corrected by Kumagai and Oba's scheme. Charges from 0 to +3 were tried. A learned potential relaxed over 100 starts in a cell, in its voids and its bonds, and at each charge r²SCAN relaxed the lowest few and some others. In cell 1 r²SCAN also started from low sites found there for Ir, La and Au. In cell 2 r²SCAN also started from low sites found there for Mo, Au and Rh. The guest replaces no atom, so a slow reaction with the film could end lower. A charge has values only if r²SCAN leaves no loose electron, hole or spin in the film in at least half of the cells, though the film's own bonds may take up or give a pair of electrons. A level under 0 or over the gap lies in a band. Two of the film's atoms count as bonded up to 0.33 Å over their covalent radii's sum, unless both are Si, Ge, B or P and they share two or more N, O or C neighbours. A bond is listed as broken or made only if their distance also changes by over 0.5 Å, and a metal's contacts with metals, Si or Ge aren't listed.", "stablest_charge_at_mid-gap": {"r²SCAN": "+3", "r²SCAN+rVV10": "+3", "PBEsol": "+3", "HSE06": "+3", "DD-PBE0": "+3"}, "its_mean_energy_of_solution_eV": {"from_its_crystal": {"r²SCAN": -8.96, "r²SCAN+rVV10": -9.18, "PBEsol": -8.22}, "from_the_free_atom": {"r²SCAN": -13.07, "r²SCAN+rVV10": -13.51, "PBEsol": -12.83, "HSE06": -13.17, "DD-PBE0": -13.06}}, "references'_moments_μB": {"the_free_atom": 1.0, "an_atom_of_its_crystal": {"r²SCAN": 0.7, "r²SCAN+rVV10": 0.6, "PBEsol": 0.0}}, "methods_agree_on": {"the_sign_from_its_crystal": true, "the_sign_from_the_free_atom": true}, "by_charge": {"+3": {"mean_from_its_crystal_eV": {"r²SCAN": -8.96, "r²SCAN+rVV10": -9.18, "PBEsol": -8.22}, "mean_from_the_free_atom_eV": {"r²SCAN": -13.07, "r²SCAN+rVV10": -13.51, "PBEsol": -12.83, "HSE06": -13.17, "DD-PBE0": -13.06}, "r²SCAN_lowest_sites": {"cell 1": {"from_its_crystal_eV": -9.02, "charge_correction_in_that_eV": 0.58, "film's_bonds_changed": {"broken": {"Nb–O": 6}, "made": {"Nb–O": 6}}, "neighbours_Å": "O 2.28, O 2.33, O 2.34, O 2.41, O 2.42, O 2.51, O 2.57", "guest's_Bader_charge_e": 2.36, "cell's_moment_μB": 0, "atoms_within_3.6_Å_of_the_guest_xyz": "O 1.93 -0.69 -1.01; O 1.23 1.94 -0.37; O -2.08 0.48 0.95; O -0.16 -2.22 -0.92; O 0.11 0.45 2.37; O -0.66 -1.85 1.57; O -0.33 1.13 -2.29; Nb -1.48 -0.69 2.88; O -0.74 2.91 1.51; Nb 1.36 -2.23 -2.19; Nb 0.52 2.82 -2.03"}, "cell 2": {"from_its_crystal_eV": -8.9, "charge_correction_in_that_eV": 0.44, "film's_bonds_changed": {"broken": {"Nb–O": 2}, "made": {"Nb–O": 2}}, "neighbours_Å": "O 2.19, O 2.26, O 2.28, O 2.31, O 2.45, O 2.67, O 2.74", "guest's_Bader_charge_e": 2.33, "cell's_moment_μB": 0, "atoms_within_3.6_Å_of_the_guest_xyz": "O -1.06 1.30 1.40; O -1.52 -0.59 -1.57; O 0.91 0.39 -2.05; O 0.60 -2.17 0.52; O -1.33 -1.15 1.70; O 1.56 1.98 0.89; O -0.62 2.54 -0.81; Nb -0.39 3.14 1.16; Nb -0.28 -0.69 -3.38; Nb -1.53 0.30 3.12; O 2.16 -1.11 2.60"}}}}, "charges_with_no_value": {"0": "In r²SCAN an electron lies in the film, away from the guest, in most or all of the cells.", "+1": "In r²SCAN an electron lies in the film, away from the guest, in most or all of the cells.", "+2": "In r²SCAN an electron lies in the film, away from the guest, in most or all of the cells."}, "run_times": ["the guest's starting places, by geometry alone, 2 runs: 8 to 13 s each on 4 vCPUs (AMD EPYC 9755).", "relaxations with a learned potential, and not DFT, 16 runs (106 atoms): 5 to 18 s each on one shared H100.", "relaxations at each charge, in r²SCAN at the searches' cutoff, in our DFT code, 2 runs (106 atoms): 70 to 85 s each on one H100.", "relaxations at each charge, in r²SCAN at the searches' cutoff, in our DFT code, 3 runs (106 atoms): 2 to 340 s each on 4 vCPUs (AMD EPYC 9755).", "relaxations of the film with the guest taken out, in r²SCAN at the searches' cutoff, in our DFT code, 3 runs (105 atoms): 156 to 354 s each on 4 vCPUs (AMD EPYC 9755).", "single points in r²SCAN, with the search for lower states, in our DFT code (105 atoms): 103 s on 8 vCPUs (AMD EPYC 9755).", "single points in r²SCAN, then r²SCAN+rVV10, then PBEsol, with the search for lower states, in our DFT code, 4 runs (105 to 106 atoms): 90 to 163 s each on 8 vCPUs (AMD EPYC, AMD EPYC 9755, Intel Xeon).", "single points in HSE06, then DD-PBE0, with the search for lower states, in our DFT code, 2 runs (105 atoms): 14 to 19 s each on one H200.", "single points in HSE06, then DD-PBE0, with the search for lower states, in our DFT code, 2 runs (106 atoms): 15 to 30 s each on one H100.", "the free atom in r²SCAN, in our DFT code (1 atoms): 145 s on 8 vCPUs (AMD EPYC).", "the free atom in r²SCAN+rVV10, in our DFT code (1 atoms): 207 s on 8 vCPUs (AMD EPYC).", "the free atom in PBEsol, in our DFT code (1 atoms): 84 s on 8 vCPUs (AMD EPYC).", "the free atom in HSE06, in our DFT code (1 atoms): 171 s on 8 vCPUs (AMD EPYC).", "the free atom in DD-PBE0, in our DFT code (1 atoms): 175 s on 8 vCPUs (AMD EPYC 9755).", "the guest's own crystal, relaxed in r²SCAN, in our DFT code (2 atoms): 64 s on 8 vCPUs (AMD EPYC).", "the guest's own crystal, relaxed in r²SCAN+rVV10, in our DFT code (2 atoms): 63 s on 8 vCPUs (AMD EPYC).", "the guest's own crystal, relaxed in PBEsol, in our DFT code (2 atoms): 26 s on 8 vCPUs (AMD EPYC)."]}